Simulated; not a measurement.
{"formula": "Ca2N", "space_group": "R-3m", "property": "relaxed structure and ground state", "method": {"name": "PBE+D3", "program": "dft", "in_general": "The crystal is relaxed with density functional theory in a plane-wave PAW code, using PBE+D3, with spin. That is PBE, a GGA functional, with the D3(BJ) correction for dispersion forces. DFT starts from a learned potential's guess (PET-MAD or PET-OMat) where that lies near the starting structure, and from the starting structure too where the guess goes far. A few collinear magnetic orders are tried wherever a moment survives, and the relaxation keeps the starting symmetry unless such an order lowers it. All this is at 0 K, for perfectly ordered crystals, without zero-point energy, spin–orbit coupling or a Hubbard U."}, "values": {"volume_Å3_per_atom": 22.93, "density_g_per_cm3": 2.27, "formation_energy_eV_per_atom": -0.833, "band_gap_eV": 0.0, "magnetic_order": "none"}, "structure": {"cell": {"a": 3.562, "c": 18.78}, "sites": [["Ca", "6c", 0, 0, 0.2666], ["N", "3a", 0, 0, 0]], "relaxed_in": "PBE+D3", "starting_structure": "a measured one from the Crystallography Open Database", "before_relaxation": {"space_group": "R-3m", "cell": {"a": 3.627, "c": 18.972}, "sites": [["Ca", "6c", 0, 0, 0.2663], ["N", "3a", 0, 0, 0]]}}, "measured": ["Measured at 298 K: a = 3.627 Å and c = 18.972 Å (Baker et al., Acta Crystallographica E, 2001; COD 2200084). The relaxed volume is 4.5% smaller. In the measured cell, the relaxed fractional coordinates put every atom within 0.01 Å of its measured place."], "notes_on_the_results": {"notes": ["Relaxed Ca₂N: space group R-3m, 3 atoms in the primitive cell, 22.93 Å³ per atom, 2.27 g/cm³", "Neighbours: Ca has 3 N at 2.41 Å [CaN₃, with angles of 95°]. N has 6 Ca at 2.41 Å [NCa₆ octahedron, angles 85 to 95°]. The shortest Ca–Ca distance is 3.24 Å.", "The strongest bonds, judged by their lengths, form layers, and the shortest contact between those is Ca–Ca at 4.28 Å.", "Formation energy: −0.833 eV per atom, from fcc Ca (space group Fm-3m) and N₂ molecules.", "Magnetism: no moments survive from a start with parallel spins. The first, coarse run had moments, which died in the relaxation.", "Band gap (PBE+D3): none, so it is a metal. The density of states at the Fermi level, averaged over about 0.1 eV, is 0.31 per eV per atom."]}, "run_times": {"this_calculation": ["PBE+D3 single point, 3 runs (3 atoms): from 4 s (196 k-points, spin-polarised) to 6 s (500 k-points, spin-polarised, light settings) on 4 vCPUs, summing to 15 s.", "PBE+D3 relaxation (3 atoms, 578 k-points, spin-polarised, 6 steps): 7 s on 4 vCPUs (AMD EPYC).", "PBE+D3 relaxation (3 atoms, 4,000 k-points, 5 steps): 8 s on 16 vCPUs (AMD EPYC).", "PBE+D3 single point with band energies (3 atoms, 784 k-points, bands at 300 k-points): 8 s on 4 vCPUs (AMD EPYC).", "s-dftd3, D3 dispersion energies at several volumes (3 atoms): 2 s on 4 vCPUs (AMD EPYC).", "Together these used 4.3 vCPU-minutes."]}}